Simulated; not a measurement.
{"formula": "BaSn4", "space_group": "I4/mmm", "property": "plasma frequency and Fermi velocity", "method": {"name": "r²SCAN", "program": "The DFT code and BoltzTraP2 26.3.1", "known_error": "In our tests on 28 metals, its plasma frequencies missed the measured ones by 13% in the median and were mostly too high, most of all in the magnets Fe and FeSn, at 1.7 and 2.6 times the measured."}, "notes": ["BoltzTraP2 interpolated the bands from 301 irreducible k-points. The sums over the Fermi surface are at 300 K, without spin–orbit coupling. The plasma frequency is Drude's, unscreened. All electrons are taken to have one mean free path λ, which isn't calculated. Correlations that make electrons heavier are left out.", "The remaining notes are on the crystal's structure and ground state.", "r²SCAN puts grey tin, the reference for Sn, about 0.1 eV per atom too far below white tin, the metal (against the real difference in Mehl et al., arXiv:2010.07168). So a metal's formation energy can be about 0.1 eV too high for each Sn atom, as our fit to measured intermetallics also finds, with a wide scatter. That changes its energy above the hull only where elemental Sn is a competing phase."], "structure": {"cell": {"a": 5.615, "c": 10.337}, "sites": [["Ba", "2a", 0, 0, 0], ["Sn", "4d", 0, 0.5, 0.25], ["Sn", "4e", 0, 0, 0.3581]], "relaxed_in": "r²SCAN", "starting_structure": "a calculated one from the Alexandria database"}, "values": {"plasma_frequency_eV": 5.68, "rms_fermi_velocity_1e5_m_per_s": 9.73, "resistivity_times_mean_free_path_1e-16_ohm_m2": 15.6, "lowest_plasma_frequency_eV": 1.81, "highest_plasma_frequency_eV": 6.83, "resistivity_times_mean_free_path_along_best_axis_1e-16_ohm_m2": 11.0, "resistivity_times_mean_free_path_along_worst_axis_1e-16_ohm_m2": 93.2}, "ground_state": {"method": "r²SCAN", "program": "dft", "energy_above_hull_meV_per_atom": 91, "magnetic_order": "none"}, "notes_on_the_results": {"notes": ["The plasma frequency is 6.83 eV in the ab plane and 1.81 along c, with a root mean square of 5.68. On their own k-mesh, these sums have 0.42 states per eV and atom at the Fermi level.", "The resistivity times λ is 11.0 × 10⁻¹⁶ Ω m² in the ab plane and 93.2 along c, with a harmonic mean of 15.6."]}, "run_times": {"this_property": ["r²SCAN single point with band energies, 2 runs (5 atoms, 288 k-points): 20 s (bands at 50 k-points) and 20 s (bands at 153 k-points) on 4 vCPUs (Intel Xeon).", "r²SCAN single point with band energies, 3 runs (5 atoms, 288 k-points): from 6 s to 8 s (both of those: bands at 320 k-points) on 16 vCPUs (AMD EPYC), summing to 20 s.", "BoltzTraP2, band interpolation and Boltzmann transport, 3 runs (5 atoms, 4 bands): from 8 s (50 irreducible k-points) to 8 s (301 irreducible k-points) on 4 vCPUs (AMD EPYC), summing to 24 s.", "Together these used 9.6 vCPU-minutes."]}}